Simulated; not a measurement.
{"formula": "ZrSi2O6", "space_group": "C2/c", "property": "surface energy and band edges", "of": {"face": "(1 1 0)", "termination": "O, with ZrO at 0.36 Å beneath it as cut"}, "method": {"name": "r²SCAN on a slab, with HSE06 for the band edges that are marked so", "program": "dft", "known_error": "In our tests on ten faces, ionisation energies were on average 0.4 eV off in HSE06 and 0.8 in r²SCAN, and up to 1.1 and 1.7 too low (MgO), and seven faces' affinities 0.3 and 0.4 eV off on average, and up to 0.9 and 1.2; the surface energy is untested."}, "notes": ["The band edges are the crystal's own, and leave out the face's states in the gap.", "The cut breaks 11.3 Zr–O (2.11 to 2.25 Å) bonds per nm², for the two new faces together.", "The slab is bare and stoichiometric. A learned potential (PET-OMat) chose its cut and starting positions, from which r²SCAN relaxed it, with its middle held. A reconstruction may have been missed.", "The remaining notes are on the crystal's structure and ground state.", "The gap in r²SCAN is typically 20 to 30% too narrow, by our tests."], "caution": "Some of these results are doubtful; see the notes after them.", "values": {"surface_energy_J_per_m2": 0.97, "ionisation_energy_eV": 7.43, "electron_affinity_eV": 1.84, "ionisation_energy_hse06_eV": 8.21, "electron_affinity_hse06_eV": 1.42, "gap_at_face_eV": 5.26, "filled_surface_states_above_valence_top_eV": 0.33, "tensile_surface_stress_averaged_over_directions_N_per_m": 2.2, "outer_atoms_move_out_from_slab_middle_A": {"O": 0.15}}, "structure": {"cell": {"a": 9.901, "b": 9.202, "c": 5.373, "beta": 109.2}, "sites": [["Zr", "4e", 0, 0.1175, 0.25], ["Si", "8f", 0.2011, 0.4208, 0.2432], ["O", "8f", 0.1228, 0.0643, 0.6418], ["O", "8f", 0.1447, 0.2553, 0.2124], ["O", "8f", 0.1442, 0.4998, 0.9595]], "relaxed_in": "r²SCAN", "starting_structure": "a calculated one from the Alexandria database", "slab": {"atoms": 54, "thickness_A": 19.7, "surface_cell": {"a": 5.37, "b": 6.76, "gamma": 76.1}}}, "ground_state": {"method": "r²SCAN", "program": "dft", "energy_above_hull_meV_per_atom": 58, "magnetic_order": "none"}, "notes_on_the_results": {"notes": ["The surface stress isn't converged with thickness: a thinner slab gives 2.6 N/m."]}, "run_times": {"this_property": ["The learned potential PET-OMat, first guess at the structure, which DFT may not use (18 atoms): 11 s on 4 vCPUs (AMD EPYC).", "The learned potential PET-OMat, screening and relaxations of candidate slabs, 3 runs (at most 128 atoms): from 4.4 min (1 face) to 19 min (14 faces) on 16 vCPUs, summing to 28 min.", "r²SCAN relaxation in a fixed cell (36 atoms, 9 k-points, cell with vacuum, 5 steps): 3 s on one H100 GPU.", "r²SCAN relaxation in a fixed cell (54 atoms, 9 k-points, cell with vacuum, 6 steps): 51 s on 4 vCPUs (Intel Xeon Platinum 8488C).", "r²SCAN single point (36 atoms, 12 k-points, cell with vacuum): 14 s on 16 vCPUs (Intel Xeon).", "r²SCAN single point, 5 runs: from 11 s (36 atoms, 6 k-points, cell with vacuum) to 52 s (54 atoms, 12 k-points, cell with vacuum) on 4 vCPUs, summing to 1.7 min.", "r²SCAN single point with band energies, 3 runs (cell with vacuum): from 31 s (54 atoms, 12 k-points, bands at 29 k-points) to 62 s (90 atoms, 12 k-points, bands at 18 k-points) on 16 vCPUs (AMD EPYC), summing to 2.5 min.", "HSE06 single point with band energies (18 atoms, 24 k-points, bands at 3 k-points): 18 s on 16 vCPUs (Intel Xeon).", "r²SCAN single point with band energies, 2 runs (18 atoms, bands at 1 k-point): 7 s (24 k-points) and 8 s (36 k-points) on 4 vCPUs (Intel Xeon).", "HSE06 single point, 3 runs (cell with vacuum): from 25 s (36 atoms, 6 k-points) to 60 s (54 atoms, 6 k-points) on 16 vCPUs (AMD EPYC), summing to 2.1 min.", "r²SCAN relaxation in a fixed cell, 4 runs (cell with vacuum): from 19 s (54 atoms, 6 k-points, 6 steps) to 47 s (90 atoms, 9 k-points, 7 steps) on 16 vCPUs (AMD EPYC), summing to 2.0 min.", "r²SCAN single point, 6 runs (cell with vacuum): from 9 s (54 atoms, 4 k-points) to 31 s (90 atoms, 9 k-points) on 16 vCPUs (AMD EPYC), summing to 1.8 min.", "Together these used 10 vCPU-hours and 3 s of an H100.", "These runs were for 3 cuts of its faces together."]}}